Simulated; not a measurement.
{"material": "amorphous Ge₂₈Te₆₂Se₁₀", "nominal_atomic_percent": {"Ge": 28.0, "Se": 10.0, "Te": 62.0}, "how_its_cells_were_made": "A learned potential (a NEP) cooled 6 melts of about 100 atoms (starting temperature 1200 K) at 0.7 K/ps, under 0.3 GPa, and another, PET-MAD, annealed them. VASP, in r²SCAN+rVV10 without spin, then relaxed each glass's atoms and volume at 0 K. The melts were cooled under a load, which was chosen to bring six trial glasses near their measured densities. So fast a quench leaves more disorder than a real glass has, and the composition may really crystallise or unmix.", "cells": 6, "density": {"method": "The volume that VASP's r²SCAN+rVV10 gave after the learned potential's quench.", "known_error": "It was about 4% under the measured density in 32 chalcogenide glasses and films.", "g_per_cm3": 5.26}, "thermal_conductivity": {"method": "Calculated by the harmonic theory of Allen and Feldman, in r²SCAN+rVV10 without spin, by our plane-wave PAW DFT code. That relaxed each cell's atoms again at its volume, to 0.003 eV/Å, and found its force constants by perturbation theory, at 300 eV and Γ. They were interpolated to 4×4×4 wavevectors, with the long-ranged forces of the Born charges. Those forces are left out in cells 1, 2, 4 and 5, and the levels there are smeared by 0.05 eV. A mode's diffusivity sums its couplings to the others by the heat flux, and we gave that sum's delta function a Gaussian's standard deviation of 0.28 to 0.3 meV, which is four spacings of the lower half of the modes. The modes have Bose–Einstein statistics, and the structure is frozen at every temperature. Anharmonicity, the long free paths of sound waves, any electrons' heat and a film's interfaces are left out.", "known_error": "It usually reads low, and it failed its check on changes. For about 35 chalcogenide glasses and films at room temperature, it gave a median of about 0.75 of the measured value, and 0.6 to 1.15 for eight in ten. Most bulk selenides read about 0.7, as did Ge₂Sb₂Te₅, the best-measured film, while one laboratory's films and two Te-rich glasses mostly read high. It followed the changes among bulk Ge–Ga–Se glasses, but among like tellurides it did worse than assuming none. Other temperatures are unchecked, and many such glasses soften or crystallise below 600 K.", "numerical_tests": "In tests on about ten chalcogenide cells, another k-point moved the value at 300 K by up to 4%, and the recommended 500 eV by about 1% at most. Leaving out the Born charges' forces lowered it by 2 to 6%. VASP's force constants, with our own sum, gave 7% more in one cell. Twice the atoms moved GeSe₂'s by −1 ± 3%.", "cautions": ["Some of these results are doubtful; see the notes after them."], "at_300_k_w_per_m_k": 0.13, "its_standard_error_over_the_cells": 0.002, "by_cell_at_300_k_w_per_m_k": {"1": 0.129, "2": 0.125, "3": 0.128, "4": 0.129, "5": 0.126, "6": 0.141}, "thermal_diffusivity_at_300_k_mm2_per_s": 0.11, "by_temperature_w_per_m_k": {"100 K": 0.122, "150 K": 0.127, "200 K": 0.128, "250 K": 0.129, "300 K": 0.13, "400 K": 0.13, "500 K": 0.13, "600 K": 0.13}, "notes_on_the_results": {"cautions": ["In cells 4 and 5, some interpolated modes away from Γ are imaginary, and are left out.", "Cell 2: Its response to a field was very uneven, or off by over 10% by the program's estimate, so it was run again without the field."]}}, "minimum_thermal_conductivity": {"method": "Cahill and Pohl's formula, for comparison, with the speeds of sound from Voigt's averages of VASP's r²SCAN+rVV10 elastic constants. For those a learned potential proposed how the ions follow a strain.", "known_error": "It reads high. For about 35 chalcogenides, the value at 300 K was a median 1.3 times the measured one, and 1.1 to 2.1 for eight in ten. Such cells' Young's moduli average about 14% under the measured ones, so the speeds are probably a little low.", "longitudinal_and_transverse_speeds_km_per_s": [2.19, 1.18], "at_300_k_w_per_m_k": 0.24, "at_high_temperature_w_per_m_k": 0.24}, "thermodynamics": {"method": "Our harmonic sums over the same r²SCAN+rVV10 modes of our DFT code, at constant volume.", "known_error": "They weren't checked against measurements. They leave out anharmonicity, expansion, the glass transition and the configurational entropy.", "heat_capacity_j_per_g_k": {"100 K": 0.182, "150 K": 0.205, "200 K": 0.216, "250 K": 0.222, "300 K": 0.225, "400 K": 0.228, "500 K": 0.23, "600 K": 0.23}, "vibrational_entropy_at_300_k_j_per_k_and_mole_of_atoms": 46.8, "zero_point_energy_mev_per_atom": 21.0}, "vibrations": {"method": "Our sums over the same harmonic r²SCAN+rVV10 modes and Allen–Feldman diffusivities of our DFT code, with the cells pooled. A participation ratio is 1 where all atoms share a mode's energy equally.", "known_error": "They weren't checked against measurements. In four cells of various glasses, VASP's wavenumbers agreed within about 5 cm⁻¹ (root mean square). So small a cell describes the lowest band poorly, and overstates a localised mode's participation ratio.", "columns": ["per cent of the modes", "their mean diffusivity in mm²/s", "per cent of the conductivity at 300 K", "their mean participation ratio at Γ", "per cent of the infrared intensity at Γ, by the Born charges of cells 3 and 6"], "by_wavenumber_per_cm": {"0 to 20": [3.4, 0.46, 15.0, 0.37, 0.7], "20 to 40": [11.4, 0.258, 27.7, 0.44, 3.1], "40 to 60": [14.9, 0.181, 25.4, 0.46, 6.0], "60 to 80": [15.2, 0.127, 18.1, 0.45, 8.2], "80 to 100": [10.1, 0.074, 7.0, 0.33, 9.9], "100 to 120": [4.8, 0.033, 1.5, 0.15, 10.1], "120 to 140": [6.4, 0.029, 1.7, 0.17, 9.6], "140 to 160": [6.3, 0.02, 1.2, 0.12, 8.0], "160 to 180": [5.7, 0.011, 0.6, 0.08, 5.8], "180 to 200": [4.6, 0.009, 0.4, 0.06, 7.8], "200 to 220": [5.7, 0.015, 0.7, 0.09, 10.1], "220 to 240": [5.6, 0.014, 0.7, 0.08, 8.5], "240 to 260": [2.6, 0.008, 0.2, 0.06, 5.1], "260 to 280": [2.1, 0.004, 0.1, 0.05, 5.0], "280 to 300": [0.9, 0.003, 0.0, 0.04, 1.7], "300 to 320": [0.1, 0.001, 0.0, 0.03, 0.5]}}, "run_times": ["r²SCAN+rVV10 relaxation, perturbation theory and Allen–Feldman sums in our DFT code, 4 runs (100 atoms): 2,708 to 2,911 s each on 16 vCPUs (AMD EPYC).", "r²SCAN+rVV10 relaxation, perturbation theory with a field and Allen–Feldman sums in our DFT code, 3 runs (100 atoms): 2,891 to 3,206 s each on 16 vCPUs (AMD EPYC)."]}